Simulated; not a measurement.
{"formula": "Na4Ga3Ge3O12(BH4)", "space_group": "P-43n", "property": "spin–orbit splittings at the band edges", "method": {"name": "r²SCAN with spin–orbit coupling", "program": "dft", "known_error": "In our tests on 11 semiconductors with no atom heavier than tellurium, r²SCAN's split-off energies were typically 5% under the measured ones (in Carrier and Wei, arXiv:cond-mat/0403409), while its gaps are usually too narrow, and its spin splittings have had only one test against measurement (Sakano et al., arXiv:1205.3005)."}, "notes": ["The bands, and so the gap, were made self-consistent with spin–orbit coupling, with no atom moved.", "The remaining notes are on the crystal's structure and ground state.", "The gap in r²SCAN is typically 20 to 30% too narrow, by our tests."], "structure": {"cell": {"a": 9.098}, "sites": [["Na", "8e", 0.1676, 0.1676, 0.1676], ["Ga", "6c", 0.25, 0.5, 0], ["Ge", "6d", 0.25, 0, 0.5], ["H", "8e", 0.4224, 0.4224, 0.4224], ["B", "2a", 0, 0, 0], ["O", "24i", 0.0836, 0.362, 0.6452]], "relaxed_in": "r²SCAN", "starting_structure": "a calculated one from the Materials Project"}, "values": {"r²SCAN_gap_without_the_coupling_eV": 4.37, "r²SCAN_gap_with_the_coupling_eV": 4.37, "valence_top_at": "Γ", "conduction_bottom_at": "Γ", "valence_spin_splitting_meV": 0, "conduction_spin_splitting_meV": 0, "conduction_spin_splitting_coefficient_α_eV_Å": "under 0.05"}, "ground_state": {"method": "r²SCAN", "program": "dft", "energy_above_hull_meV_per_atom": 78, "magnetic_order": "none"}, "notes_on_the_results": {"notes": ["Without the coupling, the valence edge at Γ is a threefold level. With it, the second pair of levels there lies under 1 meV lower than the first, and the third 3.0 meV lower. The closest fit to one threefold level has a split-off energy of 3.0 meV. That doesn't count as a value, since without the coupling another level lies only 65 meV beyond it, and may be among those pairs.", "Without the coupling, the conduction edge isn't a threefold level that lies clear of the other bands, so it gets no split-off energy.", "Spins at the valence edge: the band's two branches lie within 1 meV of each other. At Γ the level is fourfold, or nearly, so no one linear coefficient describes it.", "Spins at the conduction edge: the band's two branches lie within 1 meV of each other. Near Γ they have no splitting that is linear in k, or one with a coefficient under 0.05 eV Å."]}, "run_times": {"this_property": ["r²SCAN+SOC single point with band energies (54 atoms, 3×3×3 k-mesh, with a search for the band edges over many further k-points): 3.4 min on 16 vCPUs (AMD EPYC)."]}}